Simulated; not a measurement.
{"material": "rutile TiO₂ with 2 Sc for Ti and 1 Mo for Ti in 8 formula units, in the lowest arrangement found, stress-free", "wanted": "its permittivity, soft modes and gap, as a capacitor's dielectric", "series": ["rutile TiO₂ with 2 Sc for Ti in 8 formula units, made neutral, in the lowest arrangement found, stress-free: what makes it neutral changes", "rutile TiO₂ with 2 M for Ti and 1 Mo for Ti in 8 formula units, in the lowest arrangement found, stress-free: M changes", "rutile TiO₂ with n times 2 Sc for Ti and 1 Mo for Ti, in the lowest arrangement found, stress-free: the share changes", "rutile TiO₂ with 2 Sc for Ti and 1 M for Ti in 8 formula units, in the lowest arrangement found, stress-free: M changes"], "method": "Plane-wave PAW DFT in VASP 6.6.1 (a patched build, r10), at 0 K and without spin, in a neutral periodic cell, Ti₅Sc₂MoO₁₆. It has a cutoff of 600 eV, mostly the GW potentials, a correction for Pulay stress, and 16 k-points, moved a quarter of a step off Γ. The learned potential PET-MAD relaxed all 12 distinct arrangements of the added and missing atoms. It then searched for distortions from 202 shaken starts, and PBEsol relaxed its lowest 2 minima and went on from the lowest. The arrangements had two searches, of which the second and longer favoured symmetric ones, and replaced the first only if PBEsol put it 3 meV per formula unit lower. As the cell repeats, its added Mo and Sc atoms form endless rows of sites under 4.7 Å apart. Each functional relaxed the atoms and the lattice itself, and went on downhill wherever a vibration at Γ was unstable, alone or with a strain, whose stiffness was taken from the learned potential. So only distortions with this cell's period were tried. Force constants are by central differences: along all 69 directions in PBEsol, and along the soft and polar ones (9 in r²SCAN+rVV10 and 11 in the LDA) in the others, with PBEsol's between the rest. Optical permittivities and Born charges are by perturbation theory, which VASP doesn't have for meta-GGAs. So each permittivity that is labelled r²SCAN+rVV10 has that functional's structure and forces, but PBEsol's optical part and Born charges on that structure. For fields of 1 MV/cm, the atoms are relaxed at fixed strain under the field's forces on their zero-field Born charges, with the symmetry that the field leaves. Gaps are on a finer mesh through Γ. A hybrid's is for the r²SCAN+rVV10 structure, as PBEsol's gap there plus the hybrid's change from it on a coarse mesh. The dielectric-dependent hybrid is PBE0 with its share of exact exchange set to 1 over PBEsol's mean optical permittivity there.", "definitions": "Permittivities are relative and at fixed strain, for one domain with classical ions at 0 K, and have no part from moving walls, hopping defects or carriers. a, b and c are the conventional axes of the ideal rutile structure, as this cell deforms them. Where it shears them, values along a, b and c are along the three perpendicular directions that lie nearest to them. A mean is a third of the trace. A numerical range is for every force constant being 0.1 eV/Å² stiffer or softer, and a permittivity is given as over a value where a direction that carries a dipole is too flat to resolve. The permittivity between two fields is the change in electric displacement over the change in field, each applied to the relaxed cell. An axis's soft mode is the lowest transverse vibration that gives at least a tenth of the ions' permittivity along it, or else the one that gives most. Where several give about a tenth, a slight change in the forces can change which that is. A negative frequency is an imaginary one. A polar distortion is one that allows a polarisation which the ions on their ideal sites wouldn't, and may be only a dopant's off-centring. Shifts are from the nearest ideal sites, less the anions' mean shift. Their polarisation has no part from the electrons, and includes that of the atoms that move around a dopant or vacancy, which isn't ferroelectricity. Space groups hold within 0.012 Å, and coordinations are Hoppe's effective ones. A cell's framework is the bonds of the cations on Ti's sites, up to 1.3 times each one's mean length. The cell counts as its phase while it keeps most of the ideal framework's bonds, gains few others, and keeps roughly its shape, so it may be tilted, distorted, or rebuilt around a dopant.", "known_errors": ["Against measurements, where the first method is judged by marks that were set beforehand. In these checks alone, a cell with any polar distortion counts as having a 1/ε of 0, since none of the measured crystals is ferroelectric.", "1/ε of rutile, anatase, SnO₂ and GeO₂ at room temperature, in r²SCAN+rVV10, PBEsol and the LDA: 7 values are off by a mean 27%, 31% and 21%, or with signs −23%, −31% and −19% (mark 20%). That misses.", "1/ε of rutile, titanates and BaZrO₃ under 50 K, in r²SCAN+rVV10, PBEsol and the LDA: 6 values are off by a mean 32%, 49% and 31%, or with signs −27%, −49% and −2.7% (mark 20%). That misses.", "1/ε between undoped oxides or their axes, in r²SCAN+rVV10, PBEsol and the LDA: 20 changes are off by 23%, 24% and 26% of their mean size (mark 50%); the sign is right in 20, 20 and 20 of 20 (mark 80%). That passes. Scored again afterwards, with each polar cell's own permittivity: 20 changes are off by 24%, 26% and 26% of their mean size; the sign is right in 20, 19 and 20 of 20.", "1/ε with doping or alloying, in rutile, perovskites and MgO, where Al in rutile has only a sign, in r²SCAN+rVV10, PBEsol and the LDA: 7 changes are off by 132%, 122% and 136% of their mean size (mark 50%); the sign is right in 8, 5 and 7 of 10 (mark 80%). That misses. Scored again afterwards, with each polar cell's own permittivity: 7 changes are off by 62%, 72% and 63% of their mean size; the sign is right in 8, 6 and 7 of 10.", "SrTiO₃'s permittivity between ±1 MV/cm at room temperature, from a fit that is probably extrapolated, and which of two directions in rutile a field lowers more, in r²SCAN+rVV10, PBEsol and the LDA: 1 value is off by 39%, 54% and 17%, or with signs 39%, 54% and 17% (mark 30%); the sign is right in 1, 1 and 1 of 1 (mark 100%). That misses.", "Undoped oxides' soft modes at room temperature, in r²SCAN+rVV10, PBEsol and the LDA: 11 values are off by a mean 17%, 27% and 15%, or with signs −14%, −27% and −9% (mark 15%). That misses.", "Undoped oxides' lattice constants at room temperature, in r²SCAN+rVV10, PBEsol and the LDA: 12 values are off by a mean 0.2%, 0.3% and 1.2%, or with signs −0.2%, −0.3% and −1.2% (mark 0.5%). That passes.", "Undoped oxides' optical permittivity, which for the first method is PBEsol's on its structure, in r²SCAN+rVV10, PBEsol and the LDA: 7 values are off by a mean 15%, 16% and 15%, or with signs 15%, 16% and 15% (mark 10%). That misses.", "Undoped oxides' gaps, mostly optical ones, in HSE06, the dielectric-dependent hybrid, r²SCAN+rVV10, PBEsol and the LDA: 18 values are off by a mean 8%, 6%, 29%, 42% and 40%, or with signs −2.6%, 3.0%, −29%, −42% and −40% (mark 10%); 11 changes are off by 38%, 20%, 38%, 48% and 43% of their mean size (mark 50%); the sign is right in 10, 11, 10, 9 and 10 of 11 (mark 80%). That passes.", "Undoped rutile TiO₂ is much too soft here. Its permittivity in r²SCAN+rVV10 is about 270 along a and 440 along c, against a measured 90 and 167 at room temperature, and 115 and 251 at 4 K (Samara and Peercy). So it probably turns polar too readily with strain or dopants. In PBEsol even the stress-free crystal distorts, by its vibration at (½, ½, ¼), which the real one doesn't.", "A ferroelectric cell's permittivity is that of one frozen domain. So a dopant or strain that makes it more polar can lower it here, and yet raise it at room temperature, by bringing the Curie point nearer. No such permittivity has a check against measurements.", "A finer k-mesh moved a soft mode's force constant by up to 0.1 eV/Å² in rutile, anatase and SrTiO₃, which is about 3% of a permittivity of 100, and 30% of one of 1,000. Equivalent axes can differ by as much. Four cases were repeated whole on finer meshes, which moved their gaps by under 1%.", "In the first 63 repeats in Quantum ESPRESSO, with other potentials, PBEsol's 1/ε differed by a median 3%. Soft crystals differed more: KTaO₃'s permittivity was about 330 here and 2,500 there, and BaO's 109 and 75.", "A doped cell is one arrangement, and not an average over them. So the arrangement, and the cell's shape, can decide the sign of a change, and of a trend with the share.", "The learned potential slightly favours polar forms. Of the first 135 cells that were searched again from another seed, two ended lower, by 1 and 4 meV per formula unit. "], "doubts": ["Some of these results are doubtful; see the notes after them."], "static_permittivity_along_a_b_c": {"r²SCAN+rVV10": [53.6, 53.6, 49.3], "PBEsol": [62.7, 62.7, 56.1], "LDA": [52.6, 52.6, 56.0]}, "mean_static_permittivity": {"r²SCAN+rVV10": 52.2, "PBEsol": 60.5, "LDA": 53.7}, "principal_static_permittivities": {"r²SCAN+rVV10": [21.2, 49.3, 85.9], "PBEsol": [22.9, 56.1, 102], "LDA": [23.5, 56.0, 81.7]}, "optical_permittivity_along_a_b_c": {"PBEsol on the r²SCAN+rVV10 structure": [6.0, 6.0, 6.72], "PBEsol": [5.99, 5.99, 6.72], "LDA": [6.17, 6.17, 6.93]}, "along b (the most polarisable axis in PBEsol)": {"static_permittivity's_numerical_range": {"r²SCAN+rVV10": [52.1, 55.2], "PBEsol": [60.5, 65.1], "LDA": [51.3, 54.0]}, "permittivity_between_fields_of_±1_MV_per_cm": {"r²SCAN+rVV10": 52.6, "PBEsol": 60.4, "LDA": 51.7}, "polarisation_gained_in_each_field_uC_per_cm2": {"r²SCAN+rVV10": [4.55, 4.6], "PBEsol": [5.23, 5.29], "LDA": [4.48, 4.5]}, "energy_stored_in_each_field_J_per_cm3": {"r²SCAN+rVV10": [2.25, 2.28], "PBEsol": [2.54, 2.58], "LDA": [2.21, 2.22]}}, "soft_mode_along_a_b_c_per_cm": {"r²SCAN+rVV10": [99, 99, 105], "PBEsol": [91, 91, 95], "LDA": [99, 99, 99]}, "its_share_of_the_ions'_permittivity": {"r²SCAN+rVV10": [0.22, 0.22, 0.22], "PBEsol": [0.3, 0.3, 0.28], "LDA": [0.17, 0.17, 0.23]}, "the_cell's_lowest_and_highest_optical_vibration_per_cm": {"PBEsol": [91, 863]}, "gap_eV": {"r²SCAN+rVV10": 2.32, "PBEsol": 1.99, "LDA": 1.88, "HSE06": 3.39, "dielectric-dependent hybrid": 3.36}, "dielectric-dependent_hybrid's_share_of_exact_exchange": 0.16, "space_group": {"r²SCAN+rVV10": "Imm2, with a polar distortion", "PBEsol": "Imm2, with a polar distortion", "LDA": "Imm2, with a polar distortion"}, "a_b_c_A": {"r²SCAN+rVV10": [4.666, 4.666, 3.04], "PBEsol": [4.673, 4.673, 3.03], "LDA": [4.625, 4.625, 3.0]}, "angles_deg": {"r²SCAN+rVV10": [90.0, 90.0, 87.3], "PBEsol": [90.0, 90.0, 87.3], "LDA": [90.0, 90.0, 87.8]}, "volume_per_formula_unit_A3": {"r²SCAN+rVV10": 33.06, "PBEsol": 33.05, "LDA": 32.07}, "mean_polar_shift_of_Ti_along_a_b_c_A": {"r²SCAN+rVV10": [0.042, 0.042, 0.0], "PBEsol": [0.043, 0.043, 0.0], "LDA": [0.038, 0.038, 0.0]}, "polarisation_of_the_ions'_shifts_by_formal_charges_uC_per_cm2": {"r²SCAN+rVV10": 15.5, "PBEsol": 15.1, "LDA": 14.6}, "what_explains_them_in_r²SCAN+rVV10": {"by_element": {"Ti": {"mean_bond_A": 1.927, "shortest_bond_A": 1.803, "coordination": 5.3, "largest_shift_A": 0.28, "mean_PBEsol_born_charge_along_a_b_c_e": [5.45, 5.45, 6.43]}, "Mo": {"mean_bond_A": 1.835, "shortest_bond_A": 1.768, "coordination": 4.4, "largest_shift_A": 0.32, "mean_PBEsol_born_charge_along_a_b_c_e": [6.03, 6.03, 6.81]}, "Sc": {"mean_bond_A": 2.086, "shortest_bond_A": 2.05, "coordination": 5.9, "largest_shift_A": 0.12, "mean_PBEsol_born_charge_along_a_b_c_e": [4.68, 4.68, 5.06]}, "O": {"largest_shift_A": 0.16, "mean_PBEsol_born_charge_along_a_b_c_e": [-2.66, -2.66, -3.07]}}, "framework's_bonds": {"ideal": 48, "lost": 0, "new": 0}, "valence_edge": {"over_the_mean_potential_at_the_oxygen_cores_eV": 122.67, "elements'_shares": {"O": 0.99}}, "conduction_edge": {"over_the_mean_potential_at_the_oxygen_cores_eV": 124.99, "elements'_shares": {"Mo": 0.41, "Ti": 0.4, "O": 0.17}}}, "changes": {"from": "rutile TiO₂, stress-free", "1000 over the mean static permittivity": {"r²SCAN+rVV10": 16.1, "PBEsol": 14.4, "LDA": 14.5, "methods_agree_on_the_sign": "yes"}, "the permittivity between fields of ±1 MV/cm along the most polarisable axis": {"r²SCAN+rVV10": -251.4, "PBEsol": -354.6, "LDA": -220.3, "methods_agree_on_the_sign": "yes"}, "the gap, in eV": {"r²SCAN+rVV10": 0.11, "PBEsol": 0.12, "LDA": 0.04, "HSE06": -0.01, "dielectric-dependent hybrid": 0.36, "methods_agree_on_the_sign": "too close to tell"}}, "r²SCAN+rVV10_structure": {"cell_A": [[4.774, 4.774, 0.0], [4.556, -4.556, 0.0], [-4.665, -0.109, -6.08]], "fractional_positions": {"Ti": "0.3838 0.8750 0.7500; 0.1131 0.6411 0.2822; 0.2906 0.2515 0.5030; 0.5809 0.1089 0.2178; 0.5377 0.4985 0.9970", "Mo": "0.9194 0.3750 0.7500", "Sc": "0.9894 0.0057 0.0114; 0.7280 0.7443 0.4886", "O": "0.3837 0.1818 0.7500; 0.3837 0.5682 0.7500; 0.0566 0.7552 0.5104; 0.4280 0.7510 0.5021; 0.1349 0.3366 0.2729; 0.1349 0.9363 0.2729; 0.1905 0.4929 0.9858; 0.8600 0.0903 0.7500; 0.8600 0.6597 0.7500; 0.5580 0.2460 0.4919; 0.9548 0.2571 0.5142; 0.6120 0.4134 0.2271; 0.2962 0.9948 0.9896; 0.6759 0.9990 0.9979; 0.6120 0.8137 0.2271; 0.8160 0.5040 0.0081"}}, "notes_on_the_results": {"doubts": ["In r²SCAN+rVV10, PBEsol and the LDA the cell is polar, so its permittivity may be a frozen ferroelectric's, and far from that at room temperature."]}, "run_times": ["a search with the learned potential PET-MAD, 3 runs (24 atoms): 67 to 119 s each on 16 vCPUs (AMD EPYC).", "a search with the learned potential PET-MAD, 3 runs (24 atoms): 127 to 183 s each on 32 vCPUs (AMD EPYC).", "PBEsol relaxation in VASP, 14 runs (24 atoms): 74 to 390 s each on 16 vCPUs (AMD EPYC, Intel Xeon).", "PBEsol forces on displaced atoms in VASP, 8 runs (24 atoms): 765 to 1,329 s each on 16 vCPUs (AMD EPYC, Intel Xeon).", "r²SCAN+rVV10 relaxation in VASP, 3 runs (24 atoms): 382 to 1,035 s each on 16 vCPUs (AMD EPYC, Intel Xeon).", "PBEsol permittivity and Born charges by perturbation theory in VASP, 3 runs (24 atoms): 481 to 1,410 s each on 16 vCPUs (AMD EPYC, Intel Xeon).", "r²SCAN+rVV10 forces on displaced atoms in VASP, 7 runs (24 atoms): 654 to 1,237 s each on 16 vCPUs (AMD EPYC).", "r²SCAN+rVV10 relaxation under constant forces in VASP, 2 runs (24 atoms): 1,596 to 2,025 s each on 16 vCPUs (AMD EPYC).", "r²SCAN+rVV10 levels on a fine mesh in VASP (24 atoms): 453 s on 16 vCPUs (Intel Xeon).", "PBEsol relaxation under constant forces in VASP, 2 runs (24 atoms): 220 to 334 s each on 16 vCPUs (AMD EPYC, Intel Xeon).", "PBEsol levels on a fine mesh in VASP, 4 runs (24 atoms): 226 to 451 s each on 16 vCPUs (AMD EPYC, Intel Xeon).", "LDA relaxation in VASP, 3 runs (24 atoms): 71 to 334 s each on 16 vCPUs (AMD EPYC, Intel Xeon).", "LDA forces on displaced atoms in VASP, 4 runs (24 atoms): 222 to 1,156 s each on 16 vCPUs (AMD EPYC, Intel Xeon).", "LDA permittivity and Born charges by perturbation theory in VASP (24 atoms): 1,071 s on 16 vCPUs (AMD EPYC).", "LDA relaxation under constant forces in VASP, 2 runs (24 atoms): 314 to 330 s each on 16 vCPUs (AMD EPYC, Intel Xeon).", "LDA levels on a fine mesh in VASP (24 atoms): 299 s on 16 vCPUs (AMD EPYC).", "HSE06 single point in VASP, 3 runs (24 atoms): 560 to 716 s each on 32 vCPUs (AMD EPYC).", "dielectric-dependent hybrid single point in VASP (24 atoms): 484 s on 32 vCPUs (Intel Xeon)."]}